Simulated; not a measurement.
{"formula": "Cs2RbBi2Cl9", "space_group": "P321", "property": "electric field gradients and quadrupole couplings", "method": {"name": "r²SCAN+rVV10", "program": "dft", "known_error": "In our tests on 74 crystals, 83 quadrupole couplings of various elements lay typically 10% from the measured ones, and within 25% four times in five, though small ones can be far off."}, "notes": ["The gradients are for atoms at rest. Vzz is the tensor's principal value of largest size. A coupling is the size of eQVzz/h, for the isotope's tabulated quadrupole moment Q (Stone, IAEA, INDC(NDS)-0833, 2021, and for Bi arXiv:2503.19488). A site's number counts its element's sites in the structure's order. The gradients are calculated with harder PAW data than usual, which can change the gradients at elements other than Bi by about a tenth.", "Spin–orbit coupling is left out, which can move the gradients at and beside Bi. In our tests it moved some heavy elements' by next to nothing, and Bi's in Bi₂Se₃ by over half.", "The remaining notes are on the crystal's structure and ground state.", "Without spin–orbit coupling, the gap in r²SCAN+rVV10 of a compound of Pb, Bi or Po can be far wider than the real one, as it is in PbTe and Bi₂Te₃.", "With spin–orbit coupling a gap in r²SCAN+rVV10 is usually too narrow, so it needn't be nearer the real one than the gap without."], "structure": {"cell": {"a": 7.523, "c": 9.361}, "sites": [["Cs", "2d", "1/3", "2/3", 0.3409], ["Rb", "1a", 0, 0, 0], ["Bi", "2d", "1/3", "2/3", 0.8105], ["Cl", "3e", 0.453, 0, 0], ["Cl", "6g", 0.152, 0.8204, 0.6632]], "relaxed_in": "r²SCAN+rVV10", "starting_structure": "a calculated one, made by putting other elements into a structure from the Materials Project or the Crystallography Open Database and relaxing it with the learned potential PET-OMat"}, "values": {"sites": {"Cs": {"Vzz_1e21_V_per_m2": 1.76, "asymmetry": 0.0, "isotope": "133Cs", "quadrupole_coupling_size_MHz": 0.146, "highest_NQR_line_MHz": 0.031}, "Rb": {"Vzz_1e21_V_per_m2": 0.49, "asymmetry": 0.0, "isotope": "87Rb", "quadrupole_coupling_size_MHz": 1.59, "highest_NQR_line_MHz": 0.796}, "Bi": {"Vzz_1e21_V_per_m2": -4.27, "asymmetry": 0.0, "Vzz_axis": "along c", "isotope": "209Bi", "quadrupole_coupling_size_MHz": 43.5, "highest_NQR_line_MHz": 7.26}, "Cl1": {"Vzz_1e21_V_per_m2": 9.32, "asymmetry": 0.1, "isotope": "35Cl", "quadrupole_coupling_size_MHz": 18.4, "highest_NQR_line_MHz": 9.22}, "Cl2": {"Vzz_1e21_V_per_m2": 11.2, "asymmetry": 0.07, "isotope": "35Cl", "quadrupole_coupling_size_MHz": 22.1, "highest_NQR_line_MHz": 11.1}}}, "ground_state": {"method": "r²SCAN+rVV10", "program": "dft", "energy_above_hull_meV_per_atom": 15, "magnetic_order": "none"}, "notes_on_the_results": {"notes": ["By Löwdin's projections, Bi's p orbital along the axis of Vzz holds 0.64 electrons, and the two across it 0.62 each on average. These counts move charge from anions to cations, so they compare only between sites with like neighbours, and to about 0.03 electron. In our tests an imbalance of under 0.2 electron followed the gradient poorly."]}, "run_times": {"this_property": ["r²SCAN+rVV10 single point with electric field gradients (14 atoms, 100 k-points, 800 eV cutoff): 3.2 min on 4 vCPUs (Intel Xeon).", "r²SCAN+rVV10 single point (14 atoms, 100 k-points): 72 s on 4 vCPUs (Intel Xeon).", "Together these used 18 vCPU-minutes."]}}